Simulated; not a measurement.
{"molecule": "BH(NH2)2", "what": "The cross section and rate for the ionisation of diaminoborane by electrons, with its polarisability, in the gas", "formula": "H5BN2", "ligands": {"NH2": "amido"}, "about": "Each species is calculated as one molecule in vacuum, in its lowest form found. Molecules are chosen to fill series, and some have never been made.", "series": ["The ions of MH(NH2)2, in the gas", "The ions of B(NH2)2X, in the gas", "The ions of BHX2, in the gas", "The ions of BH₃₋ₙ(NH2)ₙ, in the gas", "The ions of BH(NH2)ₙ, in the gas"], "method": {"structure": "The lowest form found of the neutral, a singlet, from starts that the learned potential OrbMol-v2 proposed. It was relaxed in ωB97X-D3(BJ), in PySCF.", "cross_section": "The binary-encounter-Bethe (BEB) model of Kim and Rudd (Phys. Rev. A 50, 3954), a formula with no fitted constant, on the binding and kinetic energies of Hartree–Fock orbitals from PySCF 2.15.1. Those are in def2-TZVP. The level with the largest share (100%) of the orbital that ωB97X-D3(BJ)'s ion lacks is moved to ωB97M-V's vertical ionisation energy, as is any that lies above that, and the others keep Hartree–Fock's energies, which are often too deep. The rates depend strongly on those levels, so they're rougher than the peak. It's the total over all the ions that a collision gives, but leaves out excitation followed by autoionisation. Orbitals of like energies are listed together.", "on_G₀W₀'s_levels": "The same sum, on ωB97X-D3(BJ)'s orbitals in that basis, with their binding energies from PySCF's G₀W₀ (density-fitted, by analytic continuation), and with no level moved. Each estimates a band of the photoelectron spectrum, without spin–orbit coupling, though beyond about 20 eV a real band often breaks up into satellites. Levels that DFT puts deeper than 40 eV only keep DFT's energies, and are marked so. A level's make-up is Löwdin's, in the free atoms' orbitals.", "dipole_and_polarisability": "ωB97M-V without its VV10 term, in PySCF, with all electrons in x2c-TZVPPall and diffuse functions. The polarisability is the electronic part alone, from the dipole in small static fields."}, "checks_against_measurements": ["On 13 measured peak cross sections of main-group molecules (etchants, CO2 and halides of Si, Ga, Ge and Sn), BEB on Hartree–Fock's levels is off by a mean of 1.54 Å² (20.6%), and it misses the limits that were set beforehand (20% in values, 50% in their differences, and 85% of those with the right sign). Its mean signed error is -9.8%, and its largest is 3.71 Å². Its differences between related molecules are 38% off, and 10 of the 11 that are clearly not zero have the right sign. On those 13, BEB on G₀W₀'s levels is off by 22.7%, and misses the limits too. On 7 more (alcohols, oxides of nitrogen and C2H2), which are too few to judge, the two are off by 12.5% and 20.6%, or 16.1% and 19.5% with a rough value for SiMe4.", "The rates, and the cross sections away from the peak, aren't checked.", "On 240 measured photoelectron bands up to 20 eV, of 50 small closed-shell molecules with no metal (matched in order), G₀W₀ is off by a mean of 0.24 eV (1.6%) and at most 1.0 eV, which passes the limit of 3% that was set beforehand. On 58 measured first bands of closed shells, many with heavy atoms, G₀W₀ is off by a mean of 0.15 eV (1.3%) and at most 0.5 eV, which passes the limit of 3% that was set beforehand. Radicals' aren't checked.", "On 16 measured polarisabilities (of hydrides, halides, three metallocenes and OsO4), ωB97M-V is off by a mean of 0.31 Å³ (3.6%), which passes the limit of 6% that was set beforehand, as do its trends. It had no case like this one, so this counts as unchecked."], "vertical_ionisation_energy_eV": {"ωB97M-V": 9.44, "PBE0-D3(BJ)": 9.22, "r²SCAN-D4": 9.08, "B2GP-PLYP-D3(BJ)": 9.4, "CCSD(T)": 9.48}, "Hartree–Fock_orbitals_[binding_eV,kinetic_eV,electrons]": [[10.3, 42.8, 2, "moved to the ionisation energy"], [12.5, 35.2, 2], [13.1, 26.7, 2], [15.9, 43.4, 2], [17.7, 36.8, 2], [18.5, 32.4, 2], [19.3, 38.9, 2], [30.4, 51.5, 2], [31.4, 49.4, 2], [206.3, 296.6, 2], [422.5, 601.7, 4]], "BEB_cross_section_Å²": {"10 eV": 0.069, "12 eV": 0.33, "15 eV": 1.01, "20 eV": 2.4, "30 eV": 4.72, "50 eV": 6.74, "70 eV": 7.23, "100 eV": 7.11, "200 eV": 5.72, "500 eV": 3.39, "1000 eV": 2.06}, "its_peak": {"eV": 78, "Å²": 7.26}, "BEB_rate_coefficient_for_Maxwellian_electrons_m³_per_s": {"kT = 2 eV": {"value": 1.8e-16, "with_the_methods'_highest_and_lowest_ionisation_energies": [1.8e-16, 2.2e-16]}, "kT = 3 eV": {"value": 1.4e-15, "with_the_methods'_highest_and_lowest_ionisation_energies": [1.4e-15, 1.6e-15]}, "kT = 5 eV": {"value": 9.1e-15, "with_the_methods'_highest_and_lowest_ionisation_energies": [9e-15, 9.7e-15]}, "kT = 10 eV": {"value": 4.8e-14, "with_the_methods'_highest_and_lowest_ionisation_energies": [4.8e-14, 5e-14]}}, "on_G₀W₀'s_levels": {"G₀W₀_levels_[binding_eV,kinetic_eV,electrons,make-up]": [[9.6, 44.3, 2, "100% N 2p"], [11.6, 35.1, 2, "76% N 2p, 22% B 2p"], [12.5, 27.3, 2, "51% H 1s, 26% B 2p"], [14.9, 44.7, 2, "70% N 2p"], [16.8, 37.5, 2, "66% N 2p, 28% H 1s"], [17.6, 32.9, 2, "61% N 2p, 29% H 1s"], [17.9, 39.8, 2, "63% N 2p"], [26.7, 52.4, 2, "61% N 2s, 24% H 1s"], [27.4, 50.1, 2, "59% N 2s, 24% H 1s"], [185.8, 296.1, 2, "99% B 1s", "DFT's"], [391.4, 601.3, 4, "100% N 1s", "DFT's"]], "BEB_cross_section_Å²": {"10 eV": 0.0499, "12 eV": 0.328, "15 eV": 1.14, "20 eV": 2.76, "30 eV": 5.25, "50 eV": 7.36, "70 eV": 7.84, "100 eV": 7.67, "200 eV": 6.13, "500 eV": 3.62, "1000 eV": 2.2}, "its_peak": {"eV": 76, "Å²": 7.86}, "BEB_rate_coefficient_for_Maxwellian_electrons_m³_per_s": {"kT = 2 eV": 1.9e-16, "kT = 3 eV": 1.6e-15, "kT = 5 eV": 1e-14, "kT = 10 eV": 5.3e-14}, "agreement": "Its first level, at 9.57 eV, is 1% above ωB97M-V's vertical ionisation energy. Its peak is 8% above that on Hartree–Fock's levels, and its rate at kT = 3 eV is 10% above theirs."}, "in_ωB97M-V": {"dipole_moment_D": 1.33, "mean_polarisability_Å³": 5.24}, "atoms_in_ωB97X-D3(BJ)_Å": "B 0.000 0.000 0.000; H 0.260 0.420 -1.094; N 0.838 0.359 1.083; H 1.637 0.953 0.962; H 0.700 0.053 2.031; N -1.130 -0.838 0.155; H -1.423 -1.236 1.031; H -1.719 -1.085 -0.619", "run_times": ["ωB97X-D3(BJ) relaxations of a neutral species, with its vibrations, and its single points in four functionals and with spin–orbit coupling, and its ions at that structure, its Hartree–Fock orbitals and its dipole in small fields, in PySCF (8 atoms): 164 s on 4 vCPUs (AMD EPYC).", "ωB97X-D3(BJ) single points of a neutral and its cation, with the neutral's Hartree–Fock orbitals and G0W0 levels, in PySCF (8 atoms): 12 s on 4 vCPUs (AMD EPYC)."]}